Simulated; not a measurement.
{"formula": "Ba6Sb3O2", "space_group": "I4/mmm", "property": "electric field gradients and quadrupole couplings", "method": {"name": "r²SCAN+rVV10", "program": "dft", "known_error": "In our tests on 74 crystals, 83 quadrupole couplings of various elements lay typically 10% from the measured ones, and within 25% four times in five, though small ones can be far off."}, "notes": ["The gradients are for atoms at rest. Vzz is the tensor's principal value of largest size. A coupling is the size of eQVzz/h, for the isotope's tabulated quadrupole moment Q (Stone, IAEA, INDC(NDS)-0833, 2021). A site's number counts its element's sites in the structure's order.", "Spin–orbit coupling is left out, which can move the gradients at and beside Sb. In our tests it moved some heavy elements' by next to nothing, and Bi's in Bi₂Se₃ by over half."], "caution": "Some of these results are doubtful; see the notes after them.", "structure": {"cell": {"a": 5.273, "c": 27.961}, "sites": [["Ba", "4e", 0, 0, 0.3044], ["Ba", "8g", 0, 0.5, 0.0852], ["Sb", "2a", 0, 0, 0], ["Sb", "4e", 0, 0, 0.1744], ["O", "4e", 0, 0, 0.3947]], "relaxed_in": "r²SCAN+rVV10", "starting_structure": "a calculated one from the Alexandria database"}, "values": {"sites": {"Ba1": {"Vzz_1e21_V_per_m2": -14.2, "asymmetry": 0.0, "isotope": "137Ba", "quadrupole_coupling_size_MHz": 81.1, "highest_NQR_line_MHz": 40.6}, "Ba2": {"Vzz_1e21_V_per_m2": -11.9, "asymmetry": 0.71, "isotope": "137Ba", "quadrupole_coupling_size_MHz": 68.1, "highest_NQR_line_MHz": 36.8}, "Sb1": {"Vzz_1e21_V_per_m2": 2.96, "asymmetry": 0.0, "Vzz_axis": "along c", "isotope": "121Sb", "quadrupole_coupling_size_MHz": 38.9, "highest_NQR_line_MHz": 11.7}, "Sb2": {"Vzz_1e21_V_per_m2": -1.59, "asymmetry": 0.0, "Vzz_axis": "along c (towards a neighbouring Ba)", "isotope": "121Sb", "quadrupole_coupling_size_MHz": 20.9, "highest_NQR_line_MHz": 6.27}, "O": {"Vzz_1e21_V_per_m2": -0.15, "asymmetry": 0.0, "isotope": "17O", "quadrupole_coupling_size_MHz": 0.093, "highest_NQR_line_MHz": 0.028}}}, "ground_state": {"method": "r²SCAN+rVV10", "program": "dft", "energy_above_hull_meV_per_atom": 56, "magnetic_order": "none"}, "notes_on_the_results": {"notes": ["At Sb2, a coarser mesh of k-points changes the gradient by 7%.", "By Löwdin's projections, Sb1's p orbital along the axis of Vzz holds 1.23 electrons, and the two across it 1.33 each on average; Sb2's p orbital along the axis of Vzz holds 1.30 electrons, and the two across it 1.30 each on average. These counts move charge from anions to cations, so they compare only between sites with like neighbours, and to about 0.03 electron. In our tests an imbalance of under 0.2 electron followed the gradient poorly.", "At Ba1, Ba2 and O, a coarser mesh of k-points may change the gradient by up to a quarter, or by 0.04 × 10²¹ V/m² where it is small."]}, "run_times": {"this_property": ["r²SCAN+rVV10 single point with electric field gradients, 2 runs (11 atoms): 12 s (256 k-points) and 14 s (576 k-points) on 16 vCPUs (AMD EPYC).", "r²SCAN+rVV10 single point (11 atoms, 256 k-points): 17 s on 16 vCPUs (AMD EPYC).", "Together these used 11 vCPU-minutes."]}}